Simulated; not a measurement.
{"formula": "Mg6NiPt5", "space_group": "Cmmm", "property": "orbital make-up of the electronic states", "method": {"name": "r²SCAN, with Löwdin's projections of the states", "program": "our DFT code", "known_error": "In our tests on 61 crystals, our DFT code and VASP agreed within 0.05 eV on a centre and 1 point on a share nine times in ten, but another choice of orbitals often changes a share by 10 to 60% of itself, and typically moves a centre by 0.1 eV, or by 0.3 for an early metal's d and 0.7 for a metal's p."}, "notes": ["Our DFT code projects the states on free atoms' orbitals, made orthogonal by Löwdin's method, and our own script averages over energy, so counts and shares are approximate.", "A shell's centre is the mean energy of the middle 80% of its filled states, over all its element's atoms, and its marks are the means around their 10% and 90% points. Its count includes its share of the bonds, so a formally empty shell has one too.", "Energies are from the Fermi level, and states are counted down to −12 eV. A shell may have gaps between its marks, so its centre is a mean and needn't be a level. Weight in a distant band can pull a mark far out, and the centre too.", "Densities of states are of both spins, and are converged to about 5%, except beside narrow peaks and in dips. Those at the Fermi level are averaged over about 0.1 eV, so beside a steep edge they take in its tail.", "These states are calculated without spin–orbit coupling, which would split Pt 5d."], "caution": "Some of these results are doubtful; see the notes after them.", "values": {"filled_shells": {"Ni 3d": {"electrons_per_atom": 9.1, "centre_eV": -1.36, "lower_mark_eV": -2.6, "upper_mark_eV": -0.8}, "Pt 5d": {"electrons_per_atom": 9.4, "centre_eV": -3.34, "lower_mark_eV": -4.9, "upper_mark_eV": -1.8}}, "states_at_the_fermi_level_per_eV_per_atom": 0.21, "mean_states_per_eV_per_atom_in_ranges_from_the_fermi_level": {"−1.5 to 0 eV": 0.71, "−0.3 to 0 eV": 0.24, "0 to 0.3 eV": 0.21, "0 to 1.5 eV": 0.29}, "shares_at_the_fermi_level_percent": {"Pt 5d": 20, "Ni 3d": 12, "the rest": 68}, "states_at_the_fermi_level_per_eV_per_atom_of_its_element": {"Ni 3d": 0.31, "Pt 5d": 0.1}}, "structure": {"cell": {"a": 4.192, "b": 12.586, "c": 6.912}, "sites": [["Mg", "4k", 0, 0, 0.2485], ["Mg", "8n", 0, 0.334, 0.2473], ["Ni", "2b", 0.5, 0, 0], ["Pt", "2c", 0.5, 0, 0.5], ["Pt", "4i", 0, 0.1629, 0], ["Pt", "4j", 0, 0.1673, 0.5]], "relaxed_in": "r²SCAN", "starting_structure": "a calculated one from the Alexandria database"}, "ground_state": {"method": "r²SCAN", "program": "our DFT code", "energy_above_hull_meV_per_atom": 18, "magnetic_order": "none"}, "notes_on_the_results": {"notes": ["Within 1.5 eV of the Fermi level the density of states, per eV and atom and averaged over about 0.1 eV, is highest (1.88) at −1.30 eV. It stays above half of that from −1.53 to −1.07 eV, which reaches beyond those 1.5 eV. Within 1.5 eV of the Fermi level it is lowest (0.21) at +0.10 eV.", "The rest of the states lies in shells that aren't named, such as most elements' outer s, or in no orbital, as between the atoms. At the Fermi level it is so large that the named shells are a poor description. Most metals' empty p shells aren't projected on, so their neighbours' counts and shares take in part of that weight."]}, "run_times": {"this_property": ["Our DFT code, r²SCAN single point with density of states (12 atoms, 405 k-points, 2,890-point k-mesh for the density of states): 47 s on 16 vCPUs (AMD EPYC)."]}}